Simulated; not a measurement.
{"formula": "Ni2Si", "space_group": "Pnma", "property": "relaxed structure and ground state", "method": {"name": "BEEF-vdW", "program": "VASP 6.6.1", "in_general": "The crystal is relaxed with density functional theory in VASP, a plane-wave PAW code, using BEEF-vdW, a nonlocal van der Waals functional that was trained on molecules, solids and surfaces, with spin. DFT starts from a learned potential's guess (PET-MAD or PET-OMat) where that lies near the starting structure, and from the starting structure too where the guess goes far. A few collinear magnetic orders are tried wherever a moment survives, and the relaxation keeps the starting symmetry unless such an order lowers it. All this is at 0 K, for perfectly ordered crystals, without zero-point energy, spin–orbit coupling or a Hubbard U. VASP gives the energies, forces and stresses, and our own optimiser moves the atoms and the cell, with the stress corrected for the finite cutoff."}, "values": {"volume_Å3_per_atom": 11.16, "density_g_per_cm3": 7.22, "formation_energy_eV_per_atom": -0.516, "band_gap_eV": 0.0, "magnetic_order": "none"}, "structure": {"cell": {"a": 5.036, "b": 3.746, "c": 7.097}, "sites": [["Ni", "4c", 0.0407, 0.25, 0.2042], ["Ni", "4c", 0.1698, 0.25, 0.5607], ["Si", "4c", 0.2128, 0.25, 0.8857]], "relaxed_in": "BEEF-vdW", "starting_structure": "a measured one from the Crystallography Open Database", "before_relaxation": {"space_group": "Pnma", "cell": {"a": 4.99, "b": 3.72, "c": 7.06}, "sites": [["Ni", "4c", 0.042, 0.25, 0.203], ["Ni", "4c", 0.175, 0.25, 0.563], ["Si", "4c", 0.237, 0.25, 0.886]]}}, "measured": ["Measured at an unlisted temperature: a = 4.990 Å, b = 3.720 Å and c = 7.060 Å (Toman, Acta Crystallographica 5, 329, 1952; COD 2310985). The relaxed volume is 2.2% larger. In the measured cell, the relaxed fractional coordinates put every atom within 0.13 Å of its measured place."], "notes_on_the_results": {"notes": ["Relaxed Ni₂Si: space group Pnma, 12 atoms in the primitive cell, 11.16 Å³ per atom, 7.22 g/cm³", "Neighbours: Ni1 has 5 Si (2 at 2.35, 1 at 2.42 and 2 at 2.59 Å) and 8 Ni at 2.58 to 2.72 Å. Ni2 has 5 Si (3 at 2.32, 1 at 2.33 and 1 at 2.76 Å) and 8 Ni at 2.58 to 2.72 Å. Si has 10 Ni at 2.32 to 2.76 Å. The shortest Si–Si distance is 3.17 Å.", "Formation energy: −0.516 eV per atom, from ferromagnetic fcc Ni (space group Fm-3m) and Si (space group Fd-3m).", "Magnetism: no moments. No lower state came from starting with parallel spins.", "Band gap (BEEF-vdW): none, so it is a metal. The density of states at the Fermi level, averaged over about 0.1 eV, is 0.50 per eV per atom."]}, "run_times": {"this_calculation": ["VASP, BEEF-vdW single point, 4 runs (12 atoms): from 84 s (36 k-points, spin-polarised, light settings) to 4.6 min (180 k-points, spin-polarised, light settings) on 16 vCPUs, summing to 10 min.", "The learned potential PET-OMat, finite-difference Hessian to precondition DFT's relaxation, 2 runs (12 atoms): 10 to 13 s each on 4 vCPUs (AMD EPYC).", "VASP, BEEF-vdW relaxation, 2 runs (12 atoms): 9.2 min (144 k-points, 4 steps) and 12 min (336 k-points, 3 steps) on 16 vCPUs (AMD EPYC).", "VASP, BEEF-vdW single point with band energies (12 atoms, 336 k-points, bands at 170 k-points): 8.2 min on 16 vCPUs (AMD EPYC).", "Together these used 11 vCPU-hours."]}}